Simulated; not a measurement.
{"formula": "Gd3BS6", "space_group": "Cmc2_1", "property": "electric field gradients and quadrupole couplings", "method": {"name": "r²SCAN", "program": "dft", "known_error": "In our tests on 74 crystals, none a known magnet or with a U, 83 quadrupole couplings lay typically 10% from the measured ones, but small ones can be far off, and in four salts with nearly degenerate d orbitals Fe's Mössbauer splittings were mostly 1.6 to 3 times too large."}, "notes": ["The gradients are for atoms at rest. Vzz is the tensor's principal value of largest size. A coupling is the size of eQVzz/h, for the isotope's tabulated quadrupole moment Q (Stone, IAEA, INDC(NDS)-0833, 2021). A site's number counts its element's sites in the structure's order.", "Spin–orbit coupling is left out, which can move the gradients at and beside Gd. In our tests it moved some heavy elements' by next to nothing, and Bi's in Bi₂Se₃ by over half.", "The gradient at Gd1 and Gd2 is less sure than the known error says: in our tests on three metals, Gd's was 0.4 to 1.6 times the measured one.", "The gradients are those of the magnetic state, whose order, uneven filling of the orbitals or slight distortion can give a site a gradient or an asymmetry that the structure's symmetry forbids. Where it makes a site's atoms differ, the largest is given. An NQR line leaves out the hyperfine field of that order, which would split it.", "The remaining notes are on the crystal's structure and ground state.", "The gap in r²SCAN is typically 20 to 30% too narrow, by our tests.", "r²SCAN can choose the wrong magnetic order, or give one to a crystal that really has none."], "caution": "Some of these results are doubtful; see the notes after them.", "values": {"sites": {"Gd1": {"Vzz_1e21_V_per_m2": 10.4, "asymmetry": 0.1, "isotope": "155Gd", "quadrupole_coupling_size_MHz": 320, "highest_NQR_line_MHz": 160}, "Gd2": {"Vzz_1e21_V_per_m2": -10.5, "asymmetry": 0.88, "isotope": "155Gd", "quadrupole_coupling_size_MHz": 322, "highest_NQR_line_MHz": 181}, "B": {"Vzz_1e21_V_per_m2": -0.13, "asymmetry": 0.65, "Vzz_axis": "along a", "isotope": "11B", "quadrupole_coupling_size_MHz": 0.127, "highest_NQR_line_MHz": 0.068}, "S1": {"Vzz_1e21_V_per_m2": 11.7, "asymmetry": 0.06, "isotope": "33S", "quadrupole_coupling_size_MHz": 19.6, "highest_NQR_line_MHz": 9.82}, "S2": {"Vzz_1e21_V_per_m2": 8.18, "asymmetry": 0.15, "isotope": "33S", "quadrupole_coupling_size_MHz": 13.7, "highest_NQR_line_MHz": 6.89}, "S3": {"Vzz_1e21_V_per_m2": -1.72, "asymmetry": 0.65, "isotope": "33S", "quadrupole_coupling_size_MHz": 2.89, "highest_NQR_line_MHz": 1.54}, "S4": {"Vzz_1e21_V_per_m2": 9.76, "asymmetry": 0.33, "isotope": "33S", "quadrupole_coupling_size_MHz": 16.4, "highest_NQR_line_MHz": 8.34}}}, "structure": {"cell": {"a": 10.679, "b": 13.131, "c": 6.307}, "sites": [["Gd", "4a", 0, 0.1029, 0], ["Gd", "8b", 0.1829, 0.398, 0.0885], ["B", "4a", 0, 0.3045, 0.6382], ["S", "4a", 0, 0.2917, 0.3291], ["S", "4a", 0, 0.4452, 0.7504], ["S", "8b", 0.1617, 0.0277, 0.296], ["S", "8b", 0.1477, 0.2438, 0.7704]], "relaxed_in": "r²SCAN", "starting_structure": "a guess, made by putting other elements into a known structure and scaling its cell"}, "ground_state": {"method": "r²SCAN", "program": "dft", "energy_above_hull_meV_per_atom": 43, "magnetic_order": "antiferromagnetic"}, "notes_on_the_results": {"notes": ["By Löwdin's projections, B's p orbital along the axis of Vzz holds 0.75 electrons, and the two across it 0.75 each on average. These counts move charge from anions to cations, so they compare only between sites with like neighbours, and to about 0.03 electron. In our tests an imbalance of under 0.2 electron followed the gradient poorly.", "Where the asymmetry is near 1, Vzz's sign and axis say little."]}, "run_times": {"this_property": ["r²SCAN single point with electric field gradients (40 atoms, 48 k-points, spin-polarised): 1.9 min on 16 vCPUs (Intel Xeon).", "r²SCAN single point (40 atoms, 48 k-points, spin-polarised): 2.9 min on 16 vCPUs (Intel Xeon).", "Together these used 77 vCPU-minutes."]}}